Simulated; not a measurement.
{"formula": "Tl6Fe3Cl14", "space_group": "P1", "property": "magnetic ground state among collinear orders", "method": {"name": "r²SCAN+U+rVV10 (U = 2.5 eV on Fe)", "program": "dft", "known_error": "On oxides and halides with a U in our tests, it told rightly whether a magnet has a net moment or is an antiferromagnet in 158 of 184, missed measured ordered moments by 0.3 μB on average, and gave an order to 10 of 11 that really have none. Its competing phases and elements may have used any of our builds. Put on one zero, their energies agreed within 0.13 meV per atom in nine of ten, but about one magnetic run in fifty ended in another state."}, "notes": ["The moments are spins alone, and a site's is that within a sphere whose radius is about 0.4 of its atom's shortest bond.", "A label such as Fe3 counts that element's sites, in the structure's order.", "The values with spin–orbit coupling rest on a further run, with no atom moved and the spins started along c. All the others leave it out.", "In our tests on five chlorides and bromides, the gap in r²SCAN with a U was up to 1.5 eV too narrow.", "With a U, an order of the d orbitals can distort a crystal far more than it really does."], "caution": "Some of these results are doubtful; see the notes after them.", "structure": {"cell": {"a": 5.979, "b": 11.276, "c": 11.289, "alpha": 60.57, "beta": 89.91, "gamma": 89.89}, "sites": [["Tl", "1a", 0, 0, 0], ["Tl", "1a", 0.0004, 0.4298, 0.1032], ["Tl", "1a", 0.5313, 0.7836, 0.8755], ["Tl", "1a", 0.5318, 0.3059, 0.4471], ["Tl", "1a", 0.5344, 0.8733, 0.3523], ["Tl", "1a", 0.9991, 0.5287, 0.5747], ["Fe", "1a", 0.0818, 0.9877, 0.5579], ["Fe", "1a", 0.2674, 0.6534, 0.2257], ["Fe", "1a", 0.5567, 0.3192, 0.8929], ["Cl", "1a", 0.0393, 0.4373, 0.3657], ["Cl", "1a", 0.0395, 0.7294, 0.0082], ["Cl", "1a", 0.0404, 0.7879, 0.2997], ["Cl", "1a", 0.1884, 0.3193, 0.8918], ["Cl", "1a", 0.1981, 0.1165, 0.346], ["Cl", "1a", 0.2005, 0.0698, 0.6889], ["Cl", "1a", 0.2004, 0.7759, 0.6374], ["Cl", "1a", 0.4952, 0.5213, 0.1487], ["Cl", "1a", 0.4948, 0.5746, 0.4437], ["Cl", "1a", 0.4949, 0.8709, 0.0872], ["Cl", "1a", 0.6763, 0.1881, 0.1037], ["Cl", "1a", 0.6768, 0.53, 0.817], ["Cl", "1a", 0.6803, 0.2408, 0.7594], ["Cl", "1a", 0.7132, 0.9874, 0.5591]], "relaxed_in": "r²SCAN+U+rVV10 (U = 2.5 eV on Fe)", "starting_structure": "a calculated one from the Alexandria database"}, "values": {"magnetic_order": "ferrimagnetic", "kind_of_order_is_decided_in_this_method": false, "net_moment_μB_per_formula_unit": 4.0, "magnetisation_T": 0.07, "site_moments_μB": {"Fe3": 3.88, "Fe1": -3.88, "Fe2": 3.62, "Cl4": 0.14, "Cl14": -0.14, "Cl13": 0.14, "Cl12": 0.14, "Cl11": 0.14, "Cl5": -0.14, "Cl6": -0.14, "Cl7": -0.14, "Cl8": 0.04, "Cl3": 0.04}, "with_spin_orbit": {"sizes_of_spin_moments_μB": {"Fe": {"from": 3.62, "to": 3.88}}, "net_spin_moment_μB_per_formula_unit": 4.0}, "without_it_on_the_same_k_points": {"sizes_of_spin_moments_μB": {"Fe": {"from": 3.62, "to": 3.88}}, "net_spin_moment_μB_per_formula_unit": 4.0}, "list_of_orders": [{"order": "the ground state's order (spins opposed in none of the Fe3–Fe3 pairs at 5.98 Å, all of the Fe1–Fe2 pairs at 6.59 Å, all at 6.63 Å, all at 6.66 Å and none of the Fe2–Fe3 pairs at 6.72 Å)", "energy_meV_per_magnetic_atom": -1.2}, {"order": "spins opposed in none of the Fe3–Fe3 pairs at 5.98 Å, all of the Fe1–Fe2 pairs at 6.59 Å, none at 6.63 Å, all at 6.66 Å and all of the Fe2–Fe3 pairs at 6.72 Å", "energy_meV_per_magnetic_atom": -0.7}, {"order": "spins opposed in none of the Fe3–Fe3 pairs at 5.98 Å, none of the Fe1–Fe2 pairs at 6.59 Å, none at 6.63 Å, none at 6.66 Å and all of the Fe2–Fe3 pairs at 6.72 Å", "energy_meV_per_magnetic_atom": -0.7}, {"order": "parallel spins", "energy_meV_per_magnetic_atom": 0}, {"order": "spins opposed in all of the Fe3–Fe3 pairs at 5.98 Å, none of the Fe1–Fe2 pairs at 6.59 Å, none at 6.63 Å, none at 6.66 Å and none of the Fe2–Fe3 pairs at 6.72 Å", "energy_meV_per_magnetic_atom": 0.0}]}, "ground_state": {"method": "r²SCAN+U+rVV10", "program": "dft", "energy_above_hull_meV_per_atom": 23}, "notes_on_the_results": {"notes": ["By their coarse meshes of k-points, the list's energies can be several meV off.", "The crystal's relaxation began in space group P3 with 23 atoms in the primitive cell, and didn't keep that symmetry.", "The magnetic order is undecided, since the lowest states are too close to rank with confidence. One of them has opposed spins and no net moment, and the values are for another. Spins are parallel out to 5.98 Å, and opposed in all of the Fe1–Fe2 pairs at 6.59 Å and in all at 6.63 Å.", "This is the lowest state found from 39 collinear starts. The list's distances and energies, per Fe, are from rougher runs with fewer k-points, on the structure relaxed from parallel spins. With the full k-points, and relaxed only where that promised a gain, this state lies 1.1 meV per Fe below parallel spins. Relaxing this order promised next to no gain, so its structure is the one to which the parallel start relaxed. In the rougher runs, an opposed order at +0.1 meV per Fe has a gap in r²SCAN+U+rVV10 that is 0.05 eV wider than parallel spins'. The list leaves out further states, from −0.7 up.", "The electrons with a U may settle in several states, and this is the lowest that a search found in this cell. The orbitals with a U have less symmetry than the starting structure, and the atoms were free to follow."]}}